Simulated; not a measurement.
{"formula": "Mg8NiGa2", "space_group": "C2/m", "property": "Bader charges", "method": {"name": "r²SCAN, with Bader's analysis of the density", "program": "our DFT code", "known_error": "In our tests on over 100 crystals, our DFT code's and VASP's mean charges of an element differed by 0.01 e in the median, and by about 0.3 e at most, in perchlorates, where our DFT code's match a calculation with all the electrons."}, "notes": ["Sites are numbered by element in the order of the structure's list, and are given only where an element's atoms differ by 0.05 e or more.", "A Bader charge is not an oxidation state: in a salt it's usually smaller, and in an alloy it also counts how the atoms share the space.", "Our own script averages the atoms' charges, and gives any maximum of the density on a bond between two like atoms of a non-metal or metalloid to those atoms.", "Electrons between the atoms, as in an electride, count as an atom's unless the density has a maximum there."], "structure": {"cell": {"a": 15.396, "b": 4.572, "c": 6.577, "beta": 113.43}, "sites": [["Mg", "4i", 0.0993, 0, 0.4243], ["Mg", "4i", 0.1566, 0, 0.9289], ["Mg", "4i", 0.3112, 0, 0.7379], ["Mg", "4i", 0.4808, 0, 0.2074], ["Ni", "2a", 0, 0, 0], ["Ga", "4i", 0.3211, 0, 0.3213]], "relaxed_in": "r²SCAN", "starting_structure": "a calculated one from the Alexandria database"}, "values": {"mean_charges_e": {"Mg": 1.4, "Ni": -4.57, "Ga": -3.3}, "charges_of_unlike_sites_e": {"Mg1": 1.36, "Mg2": 1.42, "Mg3": 1.41, "Mg4": 1.39}, "mean_basin_volumes_Å3": {"Mg": 8.1, "Ni": 52.4, "Ga": 47.5}}, "ground_state": {"method": "r²SCAN", "program": "our DFT code", "energy_above_hull_meV_per_atom": 58, "magnetic_order": "none"}, "run_times": {"this_property": ["Our DFT code, r²SCAN single point with Bader charges (11 atoms, 480 k-points): 25 s on 16 vCPUs (AMD EPYC)."]}}